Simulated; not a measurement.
{"formula": "Ba3Ti2O7", "space_group": "I4/mmm", "property": "Seebeck coefficient against doping and temperature", "of": {"carriers": "electrons"}, "method": {"name": "Boltzmann equation at a constant relaxation time, on HSE06's bands with spin–orbit coupling, as our own script fitted them to its levels and r²SCAN's", "program": "The DFT code and BoltzTraP2 26.3.1", "known_error": "In our only tests with gaps over 1 eV in r²SCAN, on three oxides and TiCoSb, whose gaps reach 2.2 eV, it fell short of all 14 measured coefficients, typically by a third. Our checks add no k-points between the lines that a note describes, so a value can occasionally be off by several times what they show, above all where many bands cross near an edge, as in a supercell."}, "notes": ["Each mass is that of one parabolic band with as many electrons and the same conductivity or Seebeck coefficient.", "While one sign of carrier conducts, the coefficient depends on how the relaxation time changes with energy, and not on its length. The second set of values has scattering in proportion to the density of states, which in doped crystals missed measurements by more, nearly always falling short, and sometimes had the wrong sign.", "The highest power factor is sought among the dopings of 10¹⁷ to 10²¹ per cm³ that give the coefficient the carriers' own sign, and leave the Fermi level within 0.5 eV of the gap.", "Doping only moves the Fermi level in the static crystal's bands, which is crude at 10²¹ per cm³. Phonon drag and polarons are left out, and whether the crystal can be so doped or so heated isn't calculated.", "The remaining notes are on the crystal's structure and ground state.", "The gap in r²SCAN is typically 20 to 30% too narrow, by our tests."], "caution": "Some of these results are doubtful; see the notes after them.", "values": {"net_doping_per_cm3": [1e+18, 1e+19, 1e+20, 1e+21], "seebeck_coefficient_microvolt_per_K": {"300 K": [-520, -324, -143, -26], "600 K": [-604, -406, -213, -51], "900 K": [-647, -449, -253, -75]}, "seebeck_coefficient_with_scattering_by_density_of_states_microvolt_per_K": {"300 K": [-488, -289, -103, -22], "600 K": [-568, -371, -183, -40], "900 K": [-617, -420, -226, -52]}, "seebeck_coefficient_by_axis_microvolt_per_K": {"a": {"300 K": [-520, -324, -143, -26], "600 K": [-604, -406, -213, -50], "900 K": [-647, -449, -252, -74]}, "c": {"300 K": [null, null, null, null], "600 K": [null, null, null, null], "900 K": [null, null, null, null]}}, "conductivity_over_relaxation_time_1e18_per_ohm_m_s": {"300 K": [0.042, 0.42, 4.1, 36], "600 K": [0.04, 0.4, 4.0, 35], "900 K": [0.039, 0.39, 3.8, 34]}, "conductivity_over_relaxation_time_by_axis_1e18_per_ohm_m_s": {"a": {"300 K": [0.063, 0.63, 6.2, 54], "600 K": [0.06, 0.6, 5.9, 53], "900 K": [0.058, 0.58, 5.7, 51]}, "c": {"300 K": [null, null, null, null], "600 K": [null, null, null, null], "900 K": [null, null, null, null]}}, "fermi_level_above_the_conduction_band_bottom_eV": {"300 K": [-0.1, -0.04, 0.04, 0.3], "600 K": [-0.24, -0.12, 0.01, 0.3], "900 K": [-0.41, -0.23, -0.04, 0.29]}, "conductivity_mass_in_electron_masses": {"300 K": [0.67, 0.68, 0.69, 0.79], "600 K": [0.7, 0.7, 0.71, 0.8], "900 K": [0.73, 0.73, 0.74, 0.83]}, "seebeck_mass_in_electron_masses": {"300 K": [1.2, 1.2, 1.2, 0.87], "600 K": [1.2, 1.2, 1.2, 0.85], "900 K": [1.1, 1.1, 1.1, 0.87]}, "highest_power_factor_over_relaxation_time_1e10_W_per_m_K2_s": {"300 K": 8.5, "600 K": 20, "900 K": 30}, "doping_at_that_power_factor_per_cm3": {"300 K": 1e+20, "600 K": 2e+20, "900 K": 3e+20}, "seebeck_coefficient_at_that_power_factor_microvolt_per_K": {"300 K": -128, "600 K": -156, "900 K": -165}, "gap_of_these_bands_eV": 3.36}, "structure": {"cell": {"a": 4.004, "c": 21.34}, "sites": [["Ba", "2a", 0, 0, 0], ["Ba", "4e", 0, 0, 0.1833], ["Ti", "4e", 0, 0, 0.405], ["O", "2b", 0, 0, 0.5], ["O", "4e", 0, 0, 0.3142], ["O", "8g", 0, 0.5, 0.0945]], "relaxed_in": "r²SCAN", "starting_structure": "a calculated one from the Alexandria database"}, "ground_state": {"method": "r²SCAN", "program": "dft", "energy_above_hull_meV_per_atom": 7, "magnetic_order": "none"}, "notes_on_the_results": {"notes": ["The bands are r²SCAN's, corrected by a fit to HSE06's own levels at 42 k-points. Near the edges the fit misses a point that is left out of it by about 3 meV, on average.", "The bands have a gap of 3.36 eV, against a gap of 2.31 eV in r²SCAN with spin–orbit coupling.", "Within 0.3 eV of their bottom, the conduction bands have minima at Γ (one valley) and at the zone-boundary point k = (0, 0, 1) (one valley, 0.07 eV higher). Here k is in the reciprocal axes of the conventional cell. Valleys with a barrier of under 15 meV between them count as one. Where two bands cross, the interpolation can make the crossing look like a valley.", "The sums count the calculated bands' states within 1.2 eV of the band edges, with BoltzTraP2's limit on the Fermi function's argument (fd._FD_XMAX) set to 60. For the second set, our script finds the mean squared velocity at each energy in bins of 0.005 meV, on up to eight randomly shifted k-meshes.", "BoltzTraP2 interpolated the bands from 398 k-points that symmetry leaves distinct, and misses further points near the edges by about 1 meV. The crystal's lattice planes lie up to 10.7 Å apart, so each k-point near a band edge was put on a line of 12 across the zone, at right angles to those planes. As a check, the sums were repeated with lines of half as many, and with a Fourier series that is smoother from one line to the next, each time with other random shifts. That changes the given tables of Seebeck coefficients and conductivities by 5% or less, with a coefficient's size taken as at least 86 μV/K and at most 500. Any that it changes by over 5%, or doesn't give, is null, as is an axis's coefficient wherever its conductivity is. So is any mass or power factor that rests on one, or itself changes by over 10%, or whose best doping isn't settled. The values along an axis are null wherever it conducts under 2% as well as the best, since the fit's errors of a few meV can exceed the bands' own dispersion along it.", "The values without an axis are for grains of all orientations side by side. It can conduct under 5% as well along c as it does at best, so the coefficient there is of little use."]}, "run_times": {"this_property": ["r²SCAN+SOC single point with band energies, 5 runs (12 atoms, 64 k-points): from 8 s (bands at 41 k-points) to 20 s (bands at 80 k-points) on 16 vCPUs (AMD EPYC), summing to 65 s.", "r²SCAN+SOC single point with band energies (12 atoms, 64 k-points, bands at 6 k-points): 15 s on 4 vCPUs (AMD EPYC).", "Gaussian-process model of a hybrid's correction to the bands, 3 runs: 1 to 2 s each on 4 vCPUs (AMD EPYC), summing to 5 s.", "HSE06+SOC single point with band energies, 2 runs (12 atoms, 25 k-points, light settings): 57 s (bands at 16 k-points) and 69 s (bands at 20 k-points) on 16 vCPUs (AMD EPYC).", "r²SCAN+SOC single point with band energies, 2 runs (12 atoms, 64 k-points): 14 s (bands at 111 k-points) and 15 s (bands at 110 k-points) on 16 vCPUs (Intel Xeon).", "BoltzTraP2, band interpolation and Boltzmann transport, 3 runs (12 atoms, 13 bands): from 24 s to 38 s (both of those: 398 irreducible k-points) on 4 vCPUs, summing to 94 s.", "BoltzTraP2, band interpolation and search for valleys (12 atoms, 13 bands, 183 irreducible k-points): 5 s on 4 vCPUs (Intel Xeon).", "Together these used 67 vCPU-minutes."]}}